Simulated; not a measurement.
{"step": "BC* → B* + C*", "face": "Ru(0001)", "about": "Part of a survey of atoms and small clusters of C, B, Si and P, some with N or O, which a precursor or co-reactant might leave in the thermal atomic layer deposition of Ru on itself. The slab was cut from the crystal at rev-vdW-DF2's lattice (a = 2.711, c = 4.276 Å), and is 6.4 Å thick, with its lowest 50% of atoms held. In rev-vdW-DF2's tests of this slab with Cl, CO and an adatom, a finer k-mesh than the energies' moved an energy of adsorption by up to 0.01 eV (0.5%), a wider cell (where the site was the same) by 0.01 eV (0.6%), and more held layers by 0.07 eV (3.3%), where the percentages are of those energies' mean size.", "method": "Plane-wave PAW DFT in our DFT code. rev-vdW-DF2 made the structures and vibrations, from starts that learned potentials proposed, and r²SCAN+rVV10, optB88-vdW and RPBE are single points on those structures. optB88-vdW is close kin to rev-vdW-DF2, so their agreement shows little, and RPBE has no dispersion, so it binds large fragments too weakly. A star marks what is adsorbed. Each fragment is alone in its cell on a clean face, where a film that grows is crowded and rough. Energies are electronic, with no zero-point energy unless they say so. The slab is Ru64, with its lowest 32 atoms held, in a cell of 1.02 nm² by 20 Å, with a dipole correction. Its k-mesh is 2×2 shifted for structures and 3×3 shifted for energies, which are extrapolated from a Gaussian smearing of 0.2 eV. Each energy had a search for lower electronic states. rev-vdW-DF2's also tested for a magnet, and the other methods have spin only where it found one. Wavenumbers are with the slab held still, so by the reduced mass the stretch of a bond to one of its atoms is too low, by up to about half where that atom is much the lighter. Reactants and products are each at their lowest found, and apart, from runs that aren't among those timed here. Atoms count as bonded within 1.22 times the sum of their covalent radii plus 0.1 Å, and hollows of different stacking aren't told apart.", "search": "The learned potential PET-MAD began 18 scans and 40 guesses with the bonds half made, and refined the lowest, which it also tried at 24 other places. Another learned potential climbed from 32 copies of the lowest tops. DFT tried 2 of the lowest paths, and a lower one may exist. Moves between sites and conformers are taken to be faster than the step. One calculator jumped between all these structures, which is the likely cause of any warning on its trajectory's energy.", "known_errors": ["Against 15 barriers of small molecules on Ru, Rh, Ir and NiAl, derived from measurements (three are those of functionals that match molecular beams, one of them RPBE), the mean absolute error was 0.41 eV (46% of the mean size) in rev-vdW-DF2, 0.50 (55%) in r²SCAN+rVV10, 0.35 (39%) in optB88-vdW and 0.16 (18%) in RPBE. On average rev-vdW-DF2 put the 7 from the gas 0.56 eV (77%) too low, the 5 splittings on the surface 0.29 eV (31%) too low and the 3 recombinations 0.28 eV (22%) too high. In rev-vdW-DF2, 29 differences between them of over 0.2 eV (0.87 on average) were 58% off, and 86% had the right sign. So rev-vdW-DF2 missed our pass mark (0.2 eV and 25%, with differences under 50% off and 85% right in sign). RPBE met it. Trends between faces are barely tested. No measured case had a halogen, a precursor or a large ligand, or was on Mo or a silicide.", "No measured case had B, Si, P, a bare cluster or a C–C scission, and the error in an energy of formation grows with each atom.", "A random 162 steps were searched again on PET-MAD alone, about three times as hard and from another seed. In rev-vdW-DF2 its top was over 0.1 eV lower (about 14% of a typical barrier) in 24, and that much higher in 11. Only 10 of the lower ones were converged saddles that lead to the products, and those were at most 0.5 eV lower.", "As a test of the program alone, VASP made r²SCAN+rVV10 single points on the same structures for 1099 steps of smaller fragments without spin. Its barriers differed from our DFT code's by a mean 0.004 eV (0.6% of their mean size), and by at most 0.03."], "outcome": "The top is a saddle that was converged on DFT's forces, with a negative curvature along its mode. DFT relaxations from its two sides gave the structures before and after it. Those could stop at 0.05 eV/Å, so either may be a shelf and no true minimum.", "top_above_the_reactants_eV": {"rev-vdW-DF2": 0.91, "r²SCAN+rVV10": 0.92, "optB88-vdW": 0.92, "RPBE": 0.93, "range": "0.02 eV, 2% of their mean size (0.01 eV without RPBE)"}, "reaction_energy_eV": {"rev-vdW-DF2": -0.14, "r²SCAN+rVV10": -0.24, "optB88-vdW": -0.15, "RPBE": -0.1, "range": "0.14 eV, 89% of their mean size (0.10 eV without RPBE)", "signs": "agree"}, "rates": {"about": "By transition-state theory, at kT/h over the highest in free energy of the top and the two sides, with no tunnelling, diffusion or count of equivalent paths. Where two fragments meet, a constant is per site, and is to be multiplied by both coverages. The adsorbate's atoms vibrate harmonically on a rigid slab, with imaginary modes and those under 50 cm⁻¹ raised to that, which understates the entropy of what is loosely bound.", "°C": [200, 300, 400], "forward": {"rev-vdW-DF2_zero_point_change_to_the_top_eV": -0.04, "rev-vdW-DF2_prefactor_over_the_top_at_300_°C_per_s": "7.5e+12", "log10_rate_constant_per_s": {"rev-vdW-DF2": [3.5, 5.2, 6.4], "r²SCAN+rVV10": [3.5, 5.1, 6.3], "optB88-vdW": [3.5, 5.2, 6.3], "RPBE": [3.3, 5.0, 6.2], "range": [0.2, 0.2, 0.2], "range_without_RPBE": [0.0, 0.1, 0.1]}}, "backward": {"rev-vdW-DF2_zero_point_change_to_the_top_eV": -0.03, "rev-vdW-DF2_prefactor_over_the_top_at_300_°C_per_s": "8.0e+12", "log10_rate_constant_per_s": {"rev-vdW-DF2": [1.9, 3.8, 5.2], "r²SCAN+rVV10": [0.8, 2.9, 4.4], "optB88-vdW": [1.7, 3.7, 5.1], "RPBE": [2.2, 4.1, 5.4], "range": [1.4, 1.2, 1.0], "range_without_RPBE": [1.1, 0.9, 0.8]}}}, "in_rev-vdW-DF2": {"apart": {"BC*": "B to 3 Ru; C to 3 Ru", "B*": "B to 3 Ru", "C*": "C to 3 Ru"}, "along_the_path": {"before": {"eV_against_the_top_on_the_structures_mesh": -0.94, "parting_B1–C2_Å": 1.52, "bonded": "B to 3 Ru; C to 3 Ru"}, "top": {"eV_against_the_top_on_the_structures_mesh": 0.0, "parting_B1–C2_Å": 2.13, "bonded": "B to 3 Ru; C to 3 Ru"}, "after": {"eV_against_the_top_on_the_structures_mesh": -0.75, "parting_B1–C2_Å": 2.99, "bonded": "B to 3 Ru; C to 3 Ru"}}, "at_the_top": {"bonds_to_the_slab_Å": {"B1–Ru(s)": [1.95, 1.97, 2.65], "C2–Ru(s)": [1.93, 1.94, 1.98]}, "bader_charge_e": -0.45, "bader_charges_e": {"B1": 0.18, "C2": -0.63}, "work_function_eV": {"clean": 5.3, "with_it": 5.41}, "d_band_centre_of_the_bonded_atoms_when_clean_eV": -1.46, "largest_move_of_a_slab_atom_Å": 0.14, "wavenumbers_cm-1": "338i 413 475 532 567 580", "structure_Å": "B1 0.00 0.00 1.36; C2 1.36 -1.62 1.13; Ru(s) 1.48 0.04 0.06; Ru(s) 0.02 2.32 0.06; Ru(s) -1.46 -0.04 0.06; Ru(s) 2.80 -2.42 0.09; Ru(s) -0.08 -2.41 0.10"}}, "run_times": ["a search for a fragment's poses with the learned potential PET-MAD (66 atoms): 87 s on 16 vCPUs (AMD EPYC).", "a search for a step's saddles with the learned potential PET-MAD (66 atoms): 212 s on 16 vCPUs (AMD EPYC).", "rev-vdW-DF2 search for a saddle and its ends in our DFT code, with the learned potential PET-MAD choosing the steps (66 atoms): 378 s on 16 vCPUs (AMD EPYC).", "rev-vdW-DF2 relaxation of a slab in our DFT code (64 atoms): 29 s on 16 vCPUs (AMD EPYC).", "rev-vdW-DF2 single point on a slab in our DFT code, with a search for lower electronic states, 3 runs (64 to 66 atoms): 18 to 251 s each on 16 vCPUs (AMD EPYC).", "r²SCAN+rVV10 single point on a slab in our DFT code, with a search for lower electronic states, 2 runs (64 to 66 atoms): 89 to 99 s each on 16 vCPUs (AMD EPYC).", "optB88-vdW single point on a slab in our DFT code, with a search for lower electronic states, 2 runs (64 to 66 atoms): 27 to 45 s each on 16 vCPUs (AMD EPYC).", "RPBE single point on a slab in our DFT code, with a search for lower electronic states, 2 runs (64 to 66 atoms): 27 to 64 s each on 16 vCPUs (AMD EPYC, Intel Xeon).", "searches for saddles and their ends with a learned potential, and not DFT (66 atoms): 12 s on one shared H100.", "rev-vdW-DF2 force constants of an adsorbate by finite differences in our DFT code (66 atoms): 232 s on 16 vCPUs (Intel Xeon)."]}